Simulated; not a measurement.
{"formula": "Rh2InSi2", "space_group": "I4/mmm", "property": "orbital make-up of the electronic states", "method": {"name": "r²SCAN, with Löwdin's projections of the states", "program": "our DFT code", "known_error": "In our tests on 61 crystals, our DFT code and VASP agreed within 0.05 eV on a centre and 1 point on a share nine times in ten, but another choice of orbitals often changes a share by 10 to 60% of itself, and typically moves a centre by 0.1 eV, or by 0.3 for an early metal's d and 0.7 for a metal's p."}, "notes": ["Our DFT code projects the states on free atoms' orbitals, made orthogonal by Löwdin's method, and our own script averages over energy, so counts and shares are approximate.", "A shell's centre is the mean energy of the middle 80% of its filled states, over all its element's atoms, and its marks are the means around their 10% and 90% points. Its count includes its share of the bonds, so a formally empty shell has one too.", "Energies are from the Fermi level, and states are counted down to −12 eV, or −17 for In 5s, In 5p and Si 3p. A shell may have gaps between its marks, so its centre is a mean and needn't be a level. Weight in a distant band can pull a mark far out, and the centre too.", "Densities of states are of both spins, and are converged to about 5%, except beside narrow peaks and in dips. Those at the Fermi level are averaged over about 0.1 eV, so beside a steep edge they take in its tail.", "The rest of the states lies in shells that aren't named, such as most elements' outer s, or in no orbital, as between the atoms. Most metals' empty p shells aren't projected on, so their neighbours' counts and shares take in part of that weight.", "These states are calculated without spin–orbit coupling, which would split In 5p."], "values": {"filled_shells": {"Rh 4d": {"electrons_per_atom": 8.4, "centre_eV": -3.69, "lower_mark_eV": -6.1, "upper_mark_eV": -1.8}, "In 5s": {"electrons_per_atom": 1.2, "centre_eV": -6.15, "lower_mark_eV": -8.1, "upper_mark_eV": -2.5}, "In 5p": {"electrons_per_atom": 2.1, "centre_eV": -3.43, "lower_mark_eV": -7.7, "upper_mark_eV": -0.7}, "Si 3p": {"electrons_per_atom": 2.6, "centre_eV": -5.39, "lower_mark_eV": -10.0, "upper_mark_eV": -1.7}}, "states_at_the_fermi_level_per_eV_per_atom": 0.26, "mean_states_per_eV_per_atom_in_ranges_from_the_fermi_level": {"−1.5 to 0 eV": 0.3, "−0.3 to 0 eV": 0.29, "0 to 0.3 eV": 0.27, "0 to 1.5 eV": 0.39}, "shares_at_the_fermi_level_percent": {"Rh 4d": 45, "Si 3p": 25, "In 5p": 17, "In 5s": 4, "the rest": 10}, "states_at_the_fermi_level_per_eV_per_atom_of_its_element": {"Rh 4d": 0.29, "In 5s": 0.047, "In 5p": 0.21, "Si 3p": 0.16}}, "structure": {"cell": {"a": 3.605, "c": 12.056}, "sites": [["Rh", "4e", 0, 0, 0.3779], ["In", "2a", 0, 0, 0], ["Si", "4d", 0, 0.5, 0.25]], "relaxed_in": "r²SCAN", "starting_structure": "a calculated one from the Alexandria database"}, "ground_state": {"method": "r²SCAN", "program": "our DFT code", "energy_above_hull_meV_per_atom": 57, "magnetic_order": "none"}, "notes_on_the_results": {"notes": ["Within 1.5 eV of the Fermi level the density of states, per eV and atom and averaged over about 0.1 eV, is highest (0.55) at +1.20 eV. Within 1.5 eV of the Fermi level it is lowest (0.25) at +0.05 eV."]}, "run_times": {"this_property": ["Our DFT code, r²SCAN single point with density of states (5 atoms, 10×10×10 k-mesh, 19×19×19 k-mesh for the density of states): 19 s on 16 vCPUs (Intel Xeon)."]}}